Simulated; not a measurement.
{"material": "amorphous B₆₄H₂₉N₇ at 2.025 g/cm³", "nominal_atomic_percent": {"B": 64.0, "H": 29.0, "N": 7.0}, "how_its_cells_were_made": "Learned potentials (NEPs) cooled 6 melts of about 126 atoms (starting temperature 2100 to 2400 K) at 4.7 to 20 K/ps, at the stated density. Of several coolings of each, the amorphous one of lowest energy was annealed by the learned potential PET-MAD. The amorphous ones were 6 from NEP89. VASP, in r²SCAN+rVV10 without spin, then relaxed each glass's atoms at 0 K. Springs hindered gas molecules from forming while it was hot. The density is an input. So fast a quench leaves far more dangling bonds than a real film has, and the composition may really crystallise or unmix.", "cell": "Number 3 of 6. One cell's values scatter about the glass's.", "atoms_in_the_cell": {"B": 82, "H": 37, "N": 9}, "structure": {"method": "A learned potential's quench, last relaxed in r²SCAN+rVV10 by our DFT code.", "cubic_cell_side_angstrom": 9.513, "positions_angstrom": {"B": [[1.95, 5.07, 4.08], [6.12, 1.02, 2.92], [1.35, 7.19, 6.5], [3.61, 6.03, 1.97], [7.71, 1.86, 5.74], [0.6, 4.46, 8.22], [0.9, 7.61, 9.16], [1.58, 2.18, 8.75], [2.18, 0.28, 0.89], [4.58, 3.53, 4.63], [2.07, 1.87, 4.8], [4.12, 2.47, 1.27], [2.33, 8.24, 0.13], [0.34, 8.12, 7.57], [0.66, 5.74, 1.57], [7.41, 1.02, 4.22], [5.16, 7.43, 0.37], [4.16, 6.49, 4.82], [8.93, 5.37, 2.78], [4.56, 0.34, 8.56], [0.74, 2.28, 6.99], [2.72, 6.46, 7.33], [5.62, 3.52, 6.08], [7.29, 3.46, 5.91], [9.0, 6.9, 2.07], [1.34, 6.71, 4.1], [5.01, 5.13, 1.98], [5.38, 9.22, 0.43], [3.96, 0.69, 0.69], [5.4, 3.19, 0.1], [3.48, 9.46, 2.09], [7.05, 2.31, 9.37], [5.35, 8.31, 8.48], [6.94, 0.6, 9.47], [5.99, 9.5, 4.27], [4.47, 2.26, 5.98], [7.71, 2.85, 4.31], [5.93, 7.85, 1.79], [9.25, 6.61, 6.93], [4.05, 4.14, 6.4], [4.48, 0.65, 3.54], [5.22, 4.82, 7.42], [3.36, 8.74, 3.4], [8.85, 5.45, 8.28], [1.28, 5.46, 6.83], [4.15, 1.92, 9.06], [6.93, 3.21, 1.33], [0.28, 5.24, 4.28], [0.75, 5.8, 9.43], [3.47, 9.06, 7.39], [1.77, 9.08, 2.54], [2.14, 5.16, 8.31], [4.02, 5.85, 6.43], [3.1, 2.8, 6.86], [4.74, 0.62, 5.35], [3.54, 7.02, 0.57], [2.12, 8.08, 7.82], [9.2, 6.91, 3.7], [6.15, 6.21, 1.27], [6.55, 2.7, 2.97], [0.89, 8.48, 1.19], [0.96, 4.5, 2.75], [4.15, 7.77, 1.94], [5.2, 6.58, 2.79], [5.79, 1.73, 8.37], [7.47, 1.54, 1.47], [6.52, 0.06, 1.54], [8.93, 7.08, 8.56], [3.79, 1.95, 4.43], [6.15, 2.02, 6.71], [3.51, 4.89, 4.92], [5.33, 3.53, 1.91], [4.84, 2.25, 2.99], [6.58, 0.58, 5.74], [1.02, 7.37, 2.55], [1.64, 4.35, 5.63], [2.31, 6.67, 9.0], [4.61, 5.63, 0.43], [3.31, 7.98, 4.87], [6.39, 3.97, 4.53], [2.1, 5.84, 2.6], [3.34, 4.04, 8.34]], "H": [[1.31, 8.58, 4.96], [6.56, 5.09, 4.21], [7.97, 7.55, 9.03], [9.48, 0.77, 5.79], [8.02, 4.12, 6.56], [8.78, 3.08, 3.88], [9.43, 9.13, 1.03], [6.19, 8.35, 4.19], [7.75, 4.02, 1.14], [8.74, 0.95, 7.22], [8.25, 7.4, 1.36], [7.95, 2.7, 8.72], [7.78, 4.98, 8.47], [6.26, 5.33, 7.28], [4.8, 8.34, 6.23], [7.18, 5.82, 0.88], [7.72, 9.5, 8.82], [1.9, 0.75, 5.28], [9.39, 9.15, 7.39], [5.37, 6.58, 4.06], [1.02, 3.38, 2.39], [9.11, 4.82, 5.14], [1.39, 1.25, 7.49], [1.09, 0.27, 3.21], [7.12, 8.44, 1.93], [8.38, 6.55, 6.13], [3.06, 3.0, 1.34], [6.64, 8.18, 6.8], [8.39, 0.44, 3.86], [8.59, 1.44, 1.84], [6.47, 6.77, 7.7], [7.17, 9.28, 6.35], [8.53, 7.6, 4.4], [5.01, 6.54, 5.87], [0.57, 1.61, 0.93], [1.3, 2.06, 3.91], [7.89, 4.86, 2.69]], "N": [[0.53, 3.04, 8.24], [4.75, 4.47, 8.89], [3.99, 8.93, 5.99], [9.04, 1.47, 6.4], [1.77, 2.87, 6.0], [1.42, 1.4, 0.42], [6.11, 7.69, 7.52], [1.79, 7.7, 5.15], [3.02, 2.58, 8.38]]}}, "density": {"method": "It's an input.", "g_per_cm3": 2.02}, "pressure": {"method": "The static pressure at that density, in r²SCAN+rVV10 by our DFT code.", "known_error": "It was within 1.5 GPa of VASP's in 19 films. It depends on the quench, and isn't a prediction of a deposited film's stress.", "gpa": 9.0}, "thermal_conductivity": {"method": "Calculated by the harmonic theory of Allen and Feldman, in r²SCAN+rVV10 without spin, by our plane-wave PAW DFT code. That relaxed the cell's atoms again at its volume, to 0.003 eV/Å, and found its force constants by perturbation theory, at 500 eV and the k-point (¼, ¼, ¼). They were interpolated to 4×4×4 wavevectors. The long-ranged forces of the Born charges are left out in this cell, and the levels there are smeared by 0.05 eV. A mode's diffusivity sums its couplings to the others by the heat flux, and we gave that sum's delta function a Gaussian's standard deviation of 2.1 meV, which is four spacings of the lower half of the modes. The modes have Bose–Einstein statistics, and the structure is frozen at every temperature. Anharmonicity, the long free paths of sound waves, any electrons' heat and a film's interfaces are left out.", "known_error": "It failed its check, and can read far too low. For 17 films of silicon nitride, silicon and carbon at room temperature, it gave a median 0.7 of the measured value, and 0.4 to 1.0 for eight in ten. It told them apart no better than one constant does. Hydrogenated silicon came out at a third of the measured value, and a bulk diamond-like carbon at under a tenth. Three carbon films read 0.8 to 1.5 at room temperature, and 0.4 to 0.9 at 100 K.", "cautions": ["Some of these results are doubtful; see the notes after them."], "at_300_k_w_per_m_k": 1.01, "along_x_y_and_z_at_300_k_w_per_m_k": [0.619, 1.12, 1.31], "by_temperature_w_per_m_k": {"100 K": 0.344, "150 K": 0.554, "200 K": 0.737, "250 K": 0.89, "300 K": 1.01, "400 K": 1.19, "500 K": 1.3, "600 K": 1.37}, "notes_on_the_results": {"cautions": ["In this cell, halving or doubling the Gaussian changes the value at 100 K by 27%.", "Its response to a field was very uneven, or off by over 10% by the program's estimate, so it was run again without the field."]}}, "run_times": ["r²SCAN+rVV10 relaxation, perturbation theory with a field and Allen–Feldman sums in our DFT code (128 atoms): 523 s on 16 vCPUs (AMD EPYC).", "r²SCAN+rVV10 relaxation, perturbation theory and Allen–Feldman sums in our DFT code (128 atoms): 382 s on 16 vCPUs (AMD EPYC)."]}